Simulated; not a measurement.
{"formula": "GaN", "space_group": "P4_2/mnm", "property": "electric field gradients and quadrupole couplings", "method": {"name": "r²SCAN", "program": "dft", "known_error": "In our tests on 74 crystals, 83 quadrupole couplings of various elements lay typically 10% from the measured ones, and within 25% four times in five, though small ones can be far off."}, "notes": ["The gradients are for atoms at rest. Vzz is the tensor's principal value of largest size. A coupling is the size of eQVzz/h, for the isotope's tabulated quadrupole moment Q (Stone, IAEA, INDC(NDS)-0833, 2021).", "The remaining notes are on the crystal's structure and ground state.", "The gap in r²SCAN is typically 20 to 30% too narrow, by our tests."], "values": {"sites": {"Ga": {"Vzz_1e21_V_per_m2": 5.5, "asymmetry": 0.29, "Vzz_axis": "at right angles to c", "isotope": "69Ga", "quadrupole_coupling_size_MHz": 22.7, "highest_NQR_line_MHz": 11.5}, "N": {"Vzz_1e21_V_per_m2": 0.44, "asymmetry": 0.8, "isotope": "14N", "quadrupole_coupling_size_MHz": 0.219, "highest_NQR_line_MHz": 0.208}}}, "measured": ["Measured on GaN (P63mc): quadrupole coupling 2.8 MHz (for Ga, for ⁶⁹Ga, by nuclear magnetic resonance, on a polycrystal).", "Measured on GaN (P63mc): quadrupole coupling 0.0241 MHz (for N, for ¹⁴N, at 296 K, on a film)."], "structure": {"cell": {"a": 5.468, "c": 3.182}, "sites": [["Ga", "4f", 0.1792, 0.1792, 0], ["N", "4g", 0.1828, 0.8172, 0]], "relaxed_in": "r²SCAN", "starting_structure": "a calculated one from the Alexandria database"}, "ground_state": {"method": "r²SCAN", "program": "dft", "energy_above_hull_meV_per_atom": 56, "magnetic_order": "none"}, "notes_on_the_results": {"notes": ["By Löwdin's projections, Ga's p orbital along the axis of Vzz holds 0.45 electrons, and the two across it 0.48 each on average. These counts move charge from anions to cations, so they compare only between sites with like neighbours, and to about 0.03 electron. In our tests an imbalance of under 0.2 electron followed the gradient poorly.", "The remaining notes are on the crystal's structure and ground state.", "The crystal lies 56 meV per atom above another structure of this formula, one from the Materials Project in space group P6_3mc."]}, "run_times": {"this_property": ["r²SCAN single point with electric field gradients (8 atoms, 384 k-points): 6 s on 4 vCPUs (AMD EPYC).", "r²SCAN single point (8 atoms, 384 k-points): 7 s on 4 vCPUs (AMD EPYC).", "Together these used 52 vCPU-seconds."]}}